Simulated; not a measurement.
{"formula": "Rb4ZnSb2", "space_group": "R-3m", "property": "electric field gradients and quadrupole couplings", "method": {"name": "r²SCAN+rVV10", "program": "dft", "known_error": "In our tests on 74 crystals, 83 quadrupole couplings of various elements lay typically 10% from the measured ones, and within 25% four times in five, though small ones can be far off."}, "notes": ["The gradients are for atoms at rest. Vzz is the tensor's principal value of largest size. A coupling is the size of eQVzz/h, for the isotope's tabulated quadrupole moment Q (Stone, IAEA, INDC(NDS)-0833, 2021). A site's number counts its element's sites in the structure's order.", "Spin–orbit coupling is left out, which can move the gradients at and beside Sb. In our tests it moved some heavy elements' by next to nothing, and Bi's in Bi₂Se₃ by over half.", "The remaining notes are on the crystal's structure and ground state.", "Without spin–orbit coupling, a narrow gap in r²SCAN+rVV10 of a compound of Sb, Te, Hg or Tl can be too wide as well as too narrow."], "values": {"sites": {"Rb1": {"Vzz_1e21_V_per_m2": 0.74, "asymmetry": 0.0, "isotope": "87Rb", "quadrupole_coupling_size_MHz": 2.4, "highest_NQR_line_MHz": 1.2}, "Rb2": {"Vzz_1e21_V_per_m2": 5.32, "asymmetry": 0.0, "isotope": "87Rb", "quadrupole_coupling_size_MHz": 17.2, "highest_NQR_line_MHz": 8.59}, "Zn": {"Vzz_1e21_V_per_m2": -14.2, "asymmetry": 0.0, "isotope": "67Zn", "quadrupole_coupling_size_MHz": 41.8, "highest_NQR_line_MHz": 12.5}, "Sb": {"Vzz_1e21_V_per_m2": 10.7, "asymmetry": 0.0, "Vzz_axis": "along c (towards a neighbouring Zn)", "isotope": "121Sb", "quadrupole_coupling_size_MHz": 140, "highest_NQR_line_MHz": 42.1}}}, "structure": {"cell": {"a": 6.184, "c": 29.403}, "sites": [["Rb", "6c", 0, 0, 0.2081], ["Rb", "6c", 0, 0, 0.3755], ["Zn", "3a", 0, 0, 0], ["Sb", "6c", 0, 0, 0.0839]], "relaxed_in": "r²SCAN+rVV10", "starting_structure": "a calculated one, made by putting other elements into a structure from the Materials Project or the Crystallography Open Database and relaxing it with the learned potential PET-OMat"}, "ground_state": {"method": "r²SCAN+rVV10", "program": "dft", "energy_above_hull_meV_per_atom": 8, "magnetic_order": "none"}, "notes_on_the_results": {"notes": ["By Löwdin's projections, Sb's p orbital along the axis of Vzz holds 1.42 electrons, and the two across it 1.64 each on average. These counts move charge from anions to cations, so they compare only between sites with like neighbours, and to about 0.03 electron. In our tests such counts followed large changes of a gradient, but not always those of about 10%.", "The remaining notes are on the crystal's structure and ground state.", "The crystal lies 8 meV per atom above another structure of this formula, one from our own calculations in space group C222_1."]}, "run_times": {"this_property": ["r²SCAN+rVV10 single point with electric field gradients (7 atoms, 108 k-points): 28 s on 4 vCPUs (Intel Xeon).", "r²SCAN+rVV10 single point (7 atoms, 108 k-points): 30 s on 4 vCPUs (Intel Xeon).", "Together these used 3.9 vCPU-minutes."]}}